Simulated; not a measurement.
{"formula": "Na2AgCdCl5", "space_group": "Cmc2_1", "property": "band gap", "method": {"name": "HSE06, without phonons or spin–orbit coupling, but for the values that name the coupling", "program": "dft"}, "notes": ["HSE06's band edges were sought on its k-mesh, at points where the ground state's bands lie at or near their edges, and where its own levels pointed to a narrower gap. So a place that symmetry doesn't fix is usually taken from those bands, and is only rough.", "Coordinates of k are in the reciprocal axes of the conventional cell."], "structure": {"cell": {"a": 3.855, "b": 16.224, "c": 13.62}, "sites": [["Na", "4a", 0, 0.0707, 0], ["Na", "4a", 0, 0.139, 0.3886], ["Ag", "4a", 0, 0.4448, 0.2242], ["Cd", "4a", 0, 0.244, 0.6253], ["Cl", "4a", 0, 0.0871, 0.5971], ["Cl", "4a", 0, 0.248, 0.984], ["Cl", "4a", 0, 0.2735, 0.2569], ["Cl", "4a", 0, 0.3981, 0.6386], ["Cl", "4a", 0, 0.488, 0.889]], "relaxed_in": "r²SCAN+rVV10", "starting_structure": "a calculated one from the Alexandria database"}, "values": {"band_gap_eV": 4.03, "gap_type": "indirect", "valence_top_at": "near k = (0.33, 1, 0)", "conduction_bottom_at": "Γ", "least_direct_gap_eV": 4.2, "least_direct_gap_at": "Γ", "band_gap_with_spin_orbit_eV": 3.97}, "ground_state": {"method": "r²SCAN+rVV10", "program": "dft", "energy_above_hull_meV_per_atom": 42, "band_gap_eV": 3.04, "magnetic_order": "none"}, "notes_on_the_results": {"notes": ["The gap with spin–orbit coupling is HSE06's, less the 0.06 eV that the coupling takes from the gap in r²SCAN on this structure."], "on_the_method": {"known_error": "In our tests on ten ionic halides to which it gave 4 to 6 eV, HSE06 was 1.1 to 2.6 eV narrower than the measured band gap."}}, "run_times": {"this_property": ["HSE06 single point with band energies (18 atoms, 20 k-points, bands at 5 k-points): 87 s on 16 vCPUs (Intel Xeon).", "r²SCAN single point, 2 runs (18 atoms): 45 s (24 k-points) and 69 s (120 k-points) on 4 vCPUs (Intel Xeon).", "r²SCAN single point with band energies (18 atoms, 24 k-points, bands at 83 k-points): 16 s on 16 vCPUs (AMD EPYC).", "r²SCAN single point with band energies (18 atoms, 24 k-points, bands at 13 k-points): 71 s on 4 vCPUs (Intel Xeon).", "r²SCAN+SOC single point with band energies (18 atoms, 24 k-points, with a search for the band edges over many further k-points): 71 s on 16 vCPUs (Intel Xeon).", "Together these used 59 vCPU-minutes.", "Of these, the runs added for a study of the band edges with spin–orbit coupling (methods run: r²SCAN, r²SCAN+SOC) used 36 vCPU-minutes.", "A calculation may also rest on runs that weren't added for it."]}}